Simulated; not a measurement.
{"formula": "ZnTe", "space_group": "P-3m1", "property": "Bader charges", "method": {"name": "r²SCAN+rVV10, with Bader's analysis of the density", "program": "our DFT code", "known_error": "In our tests on over 100 crystals, our DFT code's and VASP's mean charges of an element differed by 0.01 e in the median, and by about 0.3 e at most, in perchlorates, where our DFT code's match a calculation with all the electrons."}, "notes": ["A Bader charge is not an oxidation state: in a salt it's usually smaller, and in an alloy it also counts how the atoms share the space.", "Our own script averages the atoms' charges, and gives any maximum of the density on a bond between two like atoms of a non-metal or metalloid to those atoms.", "The values leave out spin–orbit coupling.", "The remaining notes are on the crystal's structure and ground state.", "The gap in r²SCAN+rVV10 is typically 20 to 30% too narrow, by our tests.", "With spin–orbit coupling a gap in r²SCAN+rVV10 is usually too narrow, so it needn't be nearer the real one than the gap without."], "structure": {"cell": {"a": 4.269, "c": 7.158}, "sites": [["Zn", "2d", "1/3", "2/3", 0.1275], ["Te", "2d", "1/3", "2/3", 0.7391]], "relaxed_in": "r²SCAN+rVV10", "starting_structure": "a calculated one from the Alexandria database"}, "values": {"mean_charges_e": {"Zn": 0.58, "Te": -0.58}, "mean_basin_volumes_Å3": {"Zn": 15.7, "Te": 40.7}}, "ground_state": {"method": "r²SCAN+rVV10", "program": "our DFT code", "energy_above_hull_meV_per_atom": 106, "magnetic_order": "none"}, "notes_on_the_results": {"notes": ["The remaining notes are on the crystal's structure and ground state.", "The crystal lies 106 meV per atom above another structure of this formula, a measured one (COD 1540181) in space group F-43m."]}, "run_times": {"this_property": ["Our DFT code, r²SCAN+rVV10 single point with Bader charges (4 atoms, 450 k-points): 13 s on 4 vCPUs (Intel Xeon)."]}}